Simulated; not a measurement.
{"formula": "Ni2Pd6Au3", "space_group": "P-1", "property": "electric field gradients and quadrupole couplings", "method": {"name": "r²SCAN", "program": "our DFT code", "known_error": "These runs use our DFT code's usual PAW data, as the ground state did."}, "notes": ["The gradients are for atoms at rest. Vzz is the tensor's principal value of largest size. A coupling is the size of eQVzz/h, for the isotope's tabulated quadrupole moment Q (Stone, IAEA, INDC(NDS)-0833, 2021). A site's number counts its element's sites in the structure's order.", "Spin–orbit coupling is left out, which can move the gradients at and beside Au. In our tests it moved some heavy elements' by next to nothing, and Bi's in Bi₂Se₃ by over half.", "The gradients are those of the magnetic state, whose order, uneven filling of the orbitals or slight distortion can give a site a gradient or an asymmetry that the structure's symmetry forbids. Where it makes a site's atoms differ, the largest is given. An NQR line leaves out the hyperfine field of that order, which would split it.", "The remaining notes are on the crystal's structure and ground state.", "r²SCAN can give a metal moments that are too large, or that the real one lacks, and can choose the wrong order."], "caution": "Some of these results are doubtful; see the notes after them.", "values": {"sites": {"Ni": {"Vzz_1e21_V_per_m2": -5.02, "asymmetry": 0.44, "isotope": "61Ni", "quadrupole_coupling_size_MHz": 19.7, "highest_NQR_line_MHz": 10.1}, "Pd1": {"Vzz_1e21_V_per_m2": 1.66, "asymmetry": 0.74, "isotope": "105Pd", "quadrupole_coupling_size_MHz": 26.5, "highest_NQR_line_MHz": 7.31}, "Pd2": {"Vzz_1e21_V_per_m2": 1.33, "asymmetry": 0.6, "isotope": "105Pd", "quadrupole_coupling_size_MHz": 21.2, "highest_NQR_line_MHz": 5.98}, "Pd3": {"Vzz_1e21_V_per_m2": -1.63, "asymmetry": 0.74, "isotope": "105Pd", "quadrupole_coupling_size_MHz": 26.0, "highest_NQR_line_MHz": 7.17}, "Au1": {"Vzz_1e21_V_per_m2": 9.53, "asymmetry": 0.19, "Vzz_axis": "at 64° to its shortest bond (to Au)", "isotope": "197Au", "quadrupole_coupling_size_MHz": 126, "highest_NQR_line_MHz": 63.4}, "Au2": {"Vzz_1e21_V_per_m2": 6.1, "asymmetry": 0.18, "Vzz_axis": "at 39° to its shortest bond (to Ni)", "isotope": "197Au", "quadrupole_coupling_size_MHz": 80.6, "highest_NQR_line_MHz": 40.5}}}, "structure": {"cell": {"a": 4.785, "b": 6.197, "c": 6.243, "alpha": 107.29, "beta": 105.38, "gamma": 97.96}, "sites": [["Ni", "2i", 0.4523, 0.0972, 0.8037], ["Pd", "2i", 0.0885, 0.8216, 0.3614], ["Pd", "2i", 0.2749, 0.4595, 0.0906], ["Pd", "2i", 0.3672, 0.2671, 0.4604], ["Au", "1a", 0, 0, 0], ["Au", "2i", 0.1955, 0.6489, 0.7345]], "relaxed_in": "r²SCAN", "starting_structure": "a calculated one from the Alexandria database"}, "ground_state": {"method": "r²SCAN", "program": "our DFT code", "energy_above_hull_meV_per_atom": 53, "magnetic_order": "ferromagnetic"}, "notes_on_the_results": {"notes": ["By Löwdin's projections in our DFT code, Au1's d orbitals hold 9.72 electrons, and dxy + dx²−y² − (dxz + dyz)/2 − dz² is −0.02, with z along the axis of Vzz; Au2's d orbitals hold 9.72 electrons, and dxy + dx²−y² − (dxz + dyz)/2 − dz² is −0.01, with z along the axis of Vzz. These counts move charge from anions to cations, so they compare only between sites with like neighbours, and to about 0.03 electron. A positive imbalance makes Vzz more positive, but uneven p orbitals, which aren't counted, often outweigh it.", "The gradient at Pd1, Pd2 and Pd3 is what is left of large parts that cancel. In our repeats of gradients over 0.3 × 10²¹ V/m² that passed our other checks, our DFT code's and VASP's sizes differed by over a quarter at 3 of 36 sites of Pd.", "The gradient at Au1 and Au2 is less sure than the known error says. Those of linear gold(I) were 11 to 38% too small, and those of square-planar gold(III) up to 1.9 mm/s off, most of all where the measured one is near zero.", "The gradient at Ni is less sure than the known error says. In our repeats of gradients over 0.3 × 10²¹ V/m² that passed our other checks, our DFT code's and VASP's sizes differed by over a quarter at 17 of 48 sites of Ni, against 4% of the sites of most other elements.", "At Ni, Pd1, Pd2 and Pd3, a coarser mesh of k-points may change the gradient by up to a quarter, or by 0.04 × 10²¹ V/m² where it is small."]}, "run_times": {"this_property": ["Our DFT code, r²SCAN single point with electric field gradients (11 atoms, 1,170 k-points, spin-polarised): 7.9 min on 16 vCPUs (Intel Xeon).", "Our DFT code, r²SCAN single point with electric field gradients on a coarser k-mesh as a check (11 atoms, 616 k-points, spin-polarised): 2.2 min on 16 vCPUs (Intel Xeon).", "Our DFT code, r²SCAN single point (11 atoms, 576 k-points, spin-polarised): 5.7 min on 16 vCPUs (Intel Xeon).", "Together these used 4.2 vCPU-hours."]}}